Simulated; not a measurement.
{"formula": "TaVNiIr", "space_group": "Pmmm", "property": "orbital make-up of the electronic states", "method": {"name": "r²SCAN, with Löwdin's projections of the states", "program": "our DFT code", "known_error": "In our tests on 61 crystals, our DFT code and VASP agreed within 0.05 eV on a centre and 1 point on a share nine times in ten, but another choice of orbitals often changes a share by 10 to 60% of itself, and typically moves a centre by 0.1 eV, or by 0.3 for an early metal's d and 0.7 for a metal's p."}, "notes": ["Our DFT code projects the states on free atoms' orbitals, made orthogonal by Löwdin's method, and our own script averages over energy, so counts and shares are approximate.", "A shell's centre is the mean energy of the middle 80% of its filled states, over all its element's atoms, and its marks are the means around their 10% and 90% points. Its count includes its share of the bonds, so a formally empty shell has one too.", "Energies are from the Fermi level, and states are counted down to −12 eV, or −17 for Ta 5d and V 3d. A shell may have gaps between its marks, so its centre is a mean and needn't be a level. Weight in a distant band can pull a mark far out, and the centre too.", "Densities of states are of both spins, and are converged to about 5%, except beside narrow peaks and in dips. Those at the Fermi level are averaged over about 0.1 eV, so beside a steep edge they take in its tail.", "The rest of the states lies in shells that aren't named, such as most elements' outer s, or in no orbital, as between the atoms. Most metals' empty p shells aren't projected on, so their neighbours' counts and shares take in part of that weight.", "These states are calculated without spin–orbit coupling, which would split Ir 5d and Ta 5d.", "The remaining notes are on the crystal's structure and ground state.", "r²SCAN can give a metal moments that are too large, or that the real one lacks, and can choose the wrong order."], "values": {"filled_shells": {"Ta 5d": {"electrons_per_atom": 4.1, "centre_eV": -3.03, "lower_mark_eV": -5.5, "upper_mark_eV": -0.6}, "V 3d": {"electrons_per_atom": 3.9, "centre_eV": -1.98, "lower_mark_eV": -4.8, "upper_mark_eV": -0.3}, "Ni 3d": {"electrons_per_atom": 8.8, "centre_eV": -2.25, "lower_mark_eV": -4.1, "upper_mark_eV": -1.1}, "Ir 5d": {"electrons_per_atom": 7.9, "centre_eV": -3.68, "lower_mark_eV": -5.4, "upper_mark_eV": -1.4}}, "states_at_the_fermi_level_per_eV_per_atom": 0.57, "mean_states_per_eV_per_atom_in_ranges_from_the_fermi_level": {"−1.5 to 0 eV": 1.03, "−0.3 to 0 eV": 0.67, "0 to 0.3 eV": 0.64, "0 to 1.5 eV": 0.8}, "shares_at_the_fermi_level_percent": {"V 3d": 41, "Ta 5d": 22, "Ni 3d": 15, "Ir 5d": 12, "the rest": 10}, "states_at_the_fermi_level_per_eV_per_atom_of_its_element": {"Ta 5d": 0.5, "V 3d": 0.93, "Ni 3d": 0.33, "Ir 5d": 0.27}}, "structure": {"cell": {"a": 3.804, "b": 3.792, "c": 3.853}, "sites": [["Ta", "1a", 0, 0, 0], ["V", "1d", 0.5, 0, 0.5], ["Ni", "1f", 0.5, 0.5, 0], ["Ir", "1g", 0, 0.5, 0.5]], "relaxed_in": "r²SCAN", "starting_structure": "a calculated one from the Alexandria database"}, "ground_state": {"method": "r²SCAN", "program": "our DFT code", "energy_above_hull_meV_per_atom": 98, "magnetic_order": "antiferromagnetic"}, "notes_on_the_results": {"notes": ["Within 1.5 eV of the Fermi level the density of states, per eV and atom and averaged over about 0.1 eV, is highest (1.55) at −1.20 eV. It stays above half of that from −2.88 to −0.28 eV, which reaches beyond those 1.5 eV. Within 1.5 eV of the Fermi level it is lowest (0.56) at +0.05 eV."]}, "run_times": {"this_property": ["Our DFT code, r²SCAN single point with density of states (8 atoms, 441 k-points, 2,448-point k-mesh for the density of states, spin-polarised): 43 s on 16 vCPUs (Intel Xeon)."]}}